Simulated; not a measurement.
{"formula": "BaGe4O9", "space_group": "P321", "property": "Bader charges", "method": {"name": "r²SCAN, with Bader's analysis of the density", "program": "our DFT code", "known_error": "In our tests on over 100 crystals, our DFT code's and VASP's mean charges of an element differed by 0.01 e in the median, and by about 0.3 e at most, in perchlorates, where our DFT code's match a calculation with all the electrons."}, "notes": ["Sites are numbered by element in the order of the structure's list, and are given only where an element's atoms differ by 0.05 e or more.", "A Bader charge is not an oxidation state: in a salt it's usually smaller, and in an alloy it also counts how the atoms share the space.", "Our own script averages the atoms' charges, and gives any maximum of the density on a bond between two like atoms of a non-metal or metalloid to those atoms.", "The remaining notes are on the crystal's structure and ground state.", "The gap in r²SCAN is typically 20 to 30% too narrow, by our tests."], "values": {"mean_charges_e": {"Ba": 1.71, "Ge": 2.51, "O": -1.31}, "charges_of_unlike_sites_e": {"Ge1": 2.58, "Ge2": 2.61, "Ge3": 2.49, "Ge4": 2.48}, "mean_basin_volumes_Å3": {"Ba": 25.5, "Ge": 7.1, "O": 14.7}}, "structure": {"cell": {"a": 11.65, "c": 4.755}, "sites": [["Ba", "3e", 0.332, 0, 0], ["Ge", "1a", 0, 0, 0], ["Ge", "2d", "1/3", "2/3", 0.101], ["Ge", "3f", 0.821, 0, 0.5], ["Ge", "6g", 0.1498, 0.6625, 0.5916], ["O", "3f", 0.5179, 0, 0.5], ["O", "6g", 0.0636, 0.1518, 0.2352], ["O", "6g", 0.1115, 0.7868, 0.6916], ["O", "6g", 0.182, 0.5884, 0.8752], ["O", "6g", 0.2502, 0.5137, 0.3256]], "relaxed_in": "r²SCAN", "starting_structure": "a calculated one from the Materials Project"}, "ground_state": {"method": "r²SCAN", "program": "our DFT code", "energy_above_hull_meV_per_atom": 0, "magnetic_order": "none"}, "run_times": {"this_property": ["Our DFT code, r²SCAN single point with Bader charges (42 atoms, 96 k-points): 28 s on 16 vCPUs (AMD EPYC)."]}}